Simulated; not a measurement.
{"formula": "RbIn2AcBr6", "space_group": "R3", "property": "effective masses", "method": {"name": "r²SCAN+rVV10 without spin–orbit coupling or phonons, as the bare bands' conductivity masses, averaged over each edge's carriers at 300 K", "program": "The DFT code and BoltzTraP2 26.3.1"}, "notes": ["A carrier's mass is the harmonic mean over directions.", "The distance to the next band is the least at one k-point, among the states within 0.1 eV of the edge.", "Spin–orbit coupling on its heavy atoms can change the masses markedly.", "Values are capped at 50 mₑ. A heavier mass is only rough, and the interpolation's noise can make it far too light.", "Coordinates of k are in the reciprocal axes of the conventional cell.", "The remaining notes are on the crystal's structure and ground state.", "The gap of a halide in r²SCAN+rVV10 is typically 25 to 35% too narrow, by our tests."], "caution": "Some of these results are doubtful; see the notes after them.", "values": {"electron_mass_mₑ": 1.2, "electron_masses_by_direction_mₑ": {"in the ab plane": 1.3, "along c": 1.2}, "electron_density_of_states_mass_mₑ": 3.5, "effective_density_of_conduction_states_at_300_K_per_cm3": 1.7e+20, "conduction_bottom_at": "near k = (0.18, 0.35, 0.89)", "distance_to_the_next_conduction_band_eV": 0.15, "hole_mass_mₑ": 3.4, "hole_masses_by_direction_mₑ": {"in the ab plane": 2.3, "along c": "over 50"}, "hole_density_of_states_mass_mₑ": 5.2, "effective_density_of_valence_states_at_300_K_per_cm3": 3e+20, "valence_top_at": "Γ", "distance_to_the_next_valence_band_eV": 0.23}, "structure": {"cell": {"a": 8.52, "c": 18.429}, "sites": [["Rb", "3a", 0, 0, 0], ["In", "3a", 0, 0, 0.2426], ["In", "3a", 0, 0, 0.762], ["Ac", "3a", 0, 0, 0.5309], ["Br", "9b", 0.0481, 0.3143, 0.13], ["Br", "9b", 0.08, 0.6842, 0.3103]], "relaxed_in": "r²SCAN+rVV10", "starting_structure": "a calculated one from the Alexandria database"}, "ground_state": {"method": "r²SCAN+rVV10", "program": "dft", "energy_above_hull_meV_per_atom": 102, "magnetic_order": "none"}, "notes_on_the_results": {"notes": ["Holes, whose edge lies at Γ: 2.32 mₑ in the ab plane and 120 along c, with a harmonic mean of 3.44. Their density-of-states mass, with all bands and valleys, is 5.20 mₑ. At the edge's own wavevector, the next band lies 0.81 eV lower. Among the states within 0.1 eV of the edge, that vertical distance falls to about 0.23 eV.", "With spin–orbit coupling the valence top is at a point near k = (0, 0, 0.81), so the holes' masses may differ from these.", "The remaining notes are on the crystal's structure and ground state.", "The crystal's relaxation moved far from the starting structure."], "on_the_method": {"known_error": "We have no test on bands as narrow as its holes', whose masses depend strongly on the functional, and whose real carriers often hop as small polarons, while in our tests the electrons' masses of 12 semiconductors were 8% off HSE06's."}}, "run_times": {"this_property": ["r²SCAN+rVV10 single point with band energies, 2 runs (10 atoms, 3×3×3 k-mesh): 49 s (bands at 1 k-point) and 74 s (bands at 30 k-points) on 4 vCPUs (Intel Xeon).", "r²SCAN+rVV10 single point with band energies, 4 runs (10 atoms, 3×3×3 k-mesh): from 24 s (bands at 251 k-points) to 83 s (bands at 320 k-points) on 16 vCPUs, summing to 4.2 min.", "BoltzTraP2, band interpolation and Boltzmann transport (10 atoms, 5 bands, 473 irreducible k-points): 3 s on 4 vCPUs (Intel Xeon).", "Together these used 76 vCPU-minutes."]}}